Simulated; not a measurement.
{"material": "amorphous Si₆₄Mg₁₄Zn₁₄Al₈ oxide", "family": "silicate glasses and oxynitrides", "design": {"base": "Si", "second": "Al", "second_percent": 8, "third": "Zn", "third_percent": 14, "fourth": "Mg", "fourth_percent": 14, "nitrogen": 0}, "nominal_atomic_percent": {"Al": 2.99, "Mg": 5.22, "O": 62.69, "Si": 23.88, "Zn": 5.22}, "method": "One cell of this glass, which learned potentials quenched from the melt and DFT then relaxed. One cell's values scatter about the glass's. Springs kept the hot anions from pairing. So fast a quench leaves more disorder than a real glass has, and the composition may really crystallise or unmix. VASP then calculated the cells in r²SCAN+rVV10 at one k-point, without spin. A cell counts as relaxed if no force is over 0.15 eV/Å. A learned potential proposes how the ions follow a strain or a field, and directions in which it slides are pinned. That can leave one cell's modulus a fifth too high. The moduli are Voigt's averages, an upper bound. Neighbours are counted within 1.32 times the cation's usual distance to its three nearest anions, and their means are over the cations. The mean bond length averages each kind of bond's median. The formation energy is from the elements' crystals and molecules, whose runs had their own cutoff and k-meshes, with no correction. The electrons' responses are plain r²SCAN's. The spectrum is of independent electrons on a finer mesh, with the empty bands raised by HSE06's shift. Tauc's line is fitted where α is 30,000 to 200,000 per cm, and no gap is given where it ends well below the cells' lowest transitions. The index is at 633 nm, from ε∞ in a finite field, with that spectrum's dispersion.", "check_against_measurements": {"summary": "Against measurements on dense films and bulk glasses of oxides and oxynitrides, this method's mean error, and its root-mean-square error in a change, were: density 1% low and 5% (45 cases); Young's modulus 18% low and 21% (29 cases); index 1% high and 3% (34 cases); dielectric constant κ 3% low and 37% (76 cases); Tauc gap 13% low and 23% (31 cases, and 1 with no value). Over amorphous materials of all sorts, they were 1% high and 2% for 50 bond lengths, and 1% high and 13% for 53 coordination numbers. No formation energy or thermal conductivity was compared.", "properties": {"density": {"bar": "met", "least_change_taken_as_resolved": "12%"}, "Young's modulus": {"bar": "missed, with an error in a change of 21% (23% among films), against a bar of 11% and 64% for predicting no change", "least_change_taken_as_resolved": "26%"}, "refractive index": {"bar": "missed, with an error in a change of 4.1% among films, against a bar of 3.5% and 19% for predicting no change", "least_change_taken_as_resolved": "7%"}, "dielectric constant κ": {"bar": "missed, with an error in a change of 37% (45% among films), against a bar of 15% and 90% for predicting no change", "least_change_taken_as_resolved": "45%"}, "Tauc gap": {"bar": "missed, with an error in a change of 23%, against a bar of 9% and 39% for predicting no change", "least_change_taken_as_resolved": "26%"}, "mean bond length": {"bar": "missed, with an error in a change of 2.7% among films, against a bar of 2% and 22% for predicting no change", "least_change_taken_as_resolved": "4%"}, "mean coordination number": {"bar": "missed, with an error in a change of 13% (15% among films), against a bar of 10% and 69% for predicting no change", "least_change_taken_as_resolved": "17%"}}}, "atoms_in_the_cell": {"Al": 4, "Mg": 5, "O": 64, "Si": 24, "Zn": 5}, "density_g_per_cm3": 2.837, "youngs_modulus_gpa": 82.669, "mean_coordination": 4.184, "mean_bond_length_angstrom": 1.753, "formation_energy_ev_per_atom": -2.855, "static_dielectric_constant": 5.961, "refractive_index": 1.576, "tauc_gap_ev": 5.109, "bulk_modulus_gpa": 67.22, "shear_modulus_gpa": 31.918, "electronic_dielectric_constant": 2.449, "hse06_gap_between_levels_at_gamma_ev": 5.073, "failures": [], "structure_from_the_learned_potential": {"cubic_cell_side_angstrom": 11.016, "positions_angstrom": {"Al": [[9.946, 8.203, 0.29], [9.528, 5.901, 6.88], [0.716, 0.091, 6.443], [3.652, 1.505, 5.878]], "Mg": [[8.932, 1.294, 5.57], [7.656, 6.311, 10.496], [4.244, 7.987, 9.411], [9.777, 1.771, 0.556], [10.853, 5.665, 3.536]], "O": [[0.686, 10.063, 2.89], [2.799, 6.833, 10.091], [0.556, 5.672, 10.226], [9.698, 2.999, 5.144], [3.467, 9.185, 0.133], [1.208, 10.452, 8.308], [8.857, 5.575, 3.252], [3.428, 0.315, 1.906], [9.252, 10.643, 3.499], [8.595, 8.084, 10.058], [1.946, 0.231, 10.805], [7.036, 10.745, 2.315], [7.497, 10.791, 6.349], [6.545, 8.314, 5.556], [9.166, 9.553, 1.135], [8.823, 2.235, 9.01], [0.26, 7.76, 1.555], [3.526, 2.996, 6.756], [10.833, 1.453, 2.208], [3.747, 1.67, 4.167], [4.478, 9.831, 8.57], [10.234, 0.858, 7.201], [5.654, 6.904, 10.502], [7.483, 4.256, 9.869], [5.249, 6.15, 6.457], [0.138, 4.665, 1.76], [10.685, 0.794, 9.964], [7.019, 6.31, 1.498], [5.505, 1.907, 2.101], [0.705, 9.432, 5.929], [10.473, 5.317, 5.529], [7.767, 1.721, 0.692], [0.953, 3.971, 4.116], [9.108, 8.96, 5.634], [7.417, 2.244, 6.52], [6.523, 6.213, 4.088], [0.941, 3.444, 6.732], [9.555, 4.829, 8.261], [2.664, 5.473, 6.263], [3.748, 7.19, 4.672], [10.483, 7.345, 7.024], [9.911, 3.726, 10.716], [0.293, 9.145, 10.439], [3.088, 2.959, 2.079], [4.684, 7.335, 2.085], [7.483, 8.66, 7.855], [7.888, 6.132, 6.365], [2.415, 4.533, 8.637], [4.614, 0.522, 10.617], [4.892, 4.873, 1.154], [2.542, 4.43, 0.17], [0.068, 0.795, 4.84], [7.837, 2.11, 3.341], [6.561, 9.819, 10.072], [7.993, 8.224, 3.015], [2.355, 8.151, 2.813], [2.883, 5.565, 2.644], [2.439, 0.352, 6.311], [9.474, 6.326, 0.396], [8.759, 10.589, 8.983], [0.016, 7.69, 4.186], [5.083, 0.678, 6.355], [6.244, 0.997, 8.645], [3.419, 7.845, 7.323]], "Si": [[7.042, 1.377, 2.152], [8.957, 3.855, 9.331], [2.122, 5.384, 9.946], [5.451, 6.409, 1.0], [3.998, 1.648, 2.632], [5.41, 10.782, 9.424], [6.561, 6.67, 5.673], [7.875, 9.281, 9.288], [8.321, 9.747, 2.474], [3.718, 6.701, 6.236], [2.426, 4.082, 7.075], [3.468, 7.028, 3.115], [0.781, 8.472, 2.93], [3.372, 4.473, 1.53], [10.758, 0.274, 3.369], [0.831, 10.576, 9.844], [10.562, 5.135, 0.354], [7.666, 9.172, 6.326], [3.377, 10.77, 0.39], [6.505, 1.034, 6.902], [7.652, 6.626, 2.987], [10.61, 8.329, 5.781], [9.645, 0.858, 8.675], [0.042, 3.807, 5.431]], "Zn": [[1.854, 8.106, 0.229], [0.974, 2.984, 2.539], [2.967, 9.764, 7.277], [6.912, 2.318, 10.057], [8.438, 3.795, 3.922]]}}, "structure_relaxed_by_dft": {"cubic_cell_side_angstrom": 10.968, "positions_angstrom": {"Al": [[9.897, 8.151, 0.264], [9.511, 5.885, 6.857], [0.705, 0.116, 6.398], [3.659, 1.502, 5.87]], "Mg": [[8.859, 1.295, 5.502], [7.622, 6.271, 10.413], [4.231, 7.958, 9.361], [9.724, 1.776, 0.533], [10.828, 5.627, 3.527]], "O": [[0.676, 10.024, 2.835], [2.822, 6.787, 10.095], [0.55, 5.629, 10.158], [9.641, 3.01, 5.173], [3.473, 9.155, 0.148], [1.195, 10.422, 8.258], [8.841, 5.527, 3.238], [3.413, 0.317, 1.933], [9.196, 10.575, 3.469], [8.563, 8.031, 9.97], [1.946, 0.246, 10.756], [6.966, 10.681, 2.313], [7.472, 10.769, 6.302], [6.494, 8.274, 5.496], [9.088, 9.486, 1.101], [8.755, 2.21, 8.966], [0.254, 7.707, 1.541], [3.571, 2.989, 6.752], [10.763, 1.447, 2.167], [3.787, 1.697, 4.177], [4.437, 9.81, 8.553], [10.18, 0.87, 7.144], [5.646, 6.878, 10.429], [7.417, 4.245, 9.821], [5.242, 6.109, 6.461], [0.147, 4.641, 1.751], [10.626, 0.794, 9.92], [7.001, 6.247, 1.477], [5.489, 1.93, 2.088], [0.708, 9.409, 5.879], [10.484, 5.309, 5.523], [7.734, 1.718, 0.714], [0.971, 3.919, 4.108], [9.056, 8.922, 5.62], [7.368, 2.276, 6.481], [6.492, 6.133, 4.068], [0.968, 3.406, 6.725], [9.502, 4.803, 8.219], [2.661, 5.444, 6.227], [3.771, 7.169, 4.658], [10.453, 7.334, 7.022], [9.846, 3.697, 10.664], [0.296, 9.103, 10.391], [3.067, 2.943, 2.089], [4.688, 7.313, 2.068], [7.357, 8.643, 7.812], [7.884, 6.13, 6.323], [2.46, 4.513, 8.609], [4.605, 0.559, 10.597], [4.873, 4.846, 1.132], [2.514, 4.377, 0.181], [0.056, 0.809, 4.791], [7.802, 2.064, 3.385], [6.538, 9.797, 10.058], [7.945, 8.164, 3.011], [2.351, 8.128, 2.811], [2.875, 5.553, 2.641], [2.423, 0.379, 6.277], [9.423, 6.292, 0.382], [8.723, 10.522, 8.904], [0.004, 7.659, 4.168], [5.066, 0.642, 6.343], [6.212, 1.015, 8.616], [3.403, 7.814, 7.302]], "Si": [[7.011, 1.361, 2.166], [8.889, 3.824, 9.278], [2.124, 5.351, 9.915], [5.44, 6.379, 0.975], [3.993, 1.655, 2.639], [5.385, 10.752, 9.401], [6.537, 6.627, 5.641], [7.822, 9.236, 9.238], [8.256, 9.681, 2.449], [3.718, 6.67, 6.216], [2.448, 4.058, 7.053], [3.474, 7.016, 3.104], [0.772, 8.435, 2.91], [3.357, 4.451, 1.532], [10.694, 0.271, 3.327], [0.827, 10.537, 9.799], [10.51, 5.101, 0.345], [7.602, 9.142, 6.285], [3.371, 10.739, 0.41], [6.478, 1.053, 6.878], [7.624, 6.564, 2.968], [10.564, 8.301, 5.759], [9.595, 0.851, 8.62], [0.06, 3.78, 5.428]], "Zn": [[1.863, 8.071, 0.246], [0.96, 2.958, 2.516], [2.941, 9.733, 7.239], [6.82, 2.328, 10.063], [8.379, 3.774, 3.936]]}}, "run_times": ["melt and quench on the learned potential PET-MAD-S 1.6 (with VASP's single points, to correct its pressure), 6 runs (99 to 102 atoms): 2,968 to 6,028 s each on 4 vCPUs (AMD EPYC, Intel Xeon).", "r²SCAN+rVV10 relaxation in VASP, 6 runs (99 to 102 atoms): 503 to 1,456 s each on 16 vCPUs (AMD EPYC, Intel Xeon).", "r²SCAN response to a field in VASP, 4 runs (99 to 102 atoms): 785 to 2,443 s each on 16 vCPUs (AMD EPYC, Intel Xeon).", "r²SCAN response to a field in VASP (again, by damped steps, as the Born charges had missed their sum rule), 2 runs (99 to 102 atoms): 1,070 to 2,670 s each on 16 vCPUs (AMD EPYC, Intel Xeon).", "r²SCAN+rVV10 force constants in VASP, 4 runs (99 to 102 atoms): 1,160 to 1,916 s each on 16 vCPUs (AMD EPYC, Intel Xeon).", "r²SCAN+rVV10 elastic constants in VASP, 6 runs (99 to 102 atoms): 1,415 to 2,642 s each on 16 vCPUs (AMD EPYC, Intel Xeon).", "HSE06 levels in VASP, 4 runs (99 to 102 atoms): 114 to 654 s each on 16 vCPUs (AMD EPYC, Intel Xeon).", "r²SCAN optical spectrum in VASP, 4 runs (99 to 102 atoms): 414 to 1,578 s each on 16 vCPUs (AMD EPYC, Intel Xeon)."]}